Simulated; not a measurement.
{"formula": "ZnAuO2", "space_group": "R-3m", "property": "Mössbauer parameters", "of": {"nucleus": "197Au"}, "method": {"name": "r²SCAN", "program": "dft", "known_error": "Those of linear gold(I) were 11 to 38% too small, and those of square-planar gold(III) up to 1.9 mm/s off, most of all where the measured one is near zero."}, "notes": ["Spin–orbit coupling is left out, which can move the gradients at and beside Au. In our tests it moved some heavy elements' by next to nothing, and Bi's in Bi₂Se₃ by over half."], "structure": {"cell": {"a": 3.035, "c": 18.253}, "sites": [["Zn", "3a", 0, 0, 0], ["Au", "3b", 0, 0, 0.5], ["O", "6c", 0, 0, 0.3917]], "relaxed_in": "r²SCAN", "starting_structure": "a calculated one from the Alexandria database"}, "values": {"sites": {"Au": {"isomer_shift_mm_per_s": null, "quadrupole_splitting_mm_per_s": -3.5, "Vzz_1e21_V_per_m2": -33.0, "asymmetry": 0, "Vzz_axis": "along c (towards a neighbouring O)"}}}, "ground_state": {"method": "r²SCAN", "program": "dft", "energy_above_hull_meV_per_atom": 95, "magnetic_order": "none"}, "notes_on_the_results": {"notes": ["The parameters are for atoms at rest. Velocities are for the γ ray of 77.3 keV. The splitting has the sign of eQVzz, for the ground level's tabulated quadrupole moment Q of +547 mb (Stone, IAEA, INDC(NDS)-0833, 2021).", "At Au the isomer shift comes out as +1.00 mm/s.", "By Löwdin's projections in the DFT code, Au's d orbitals hold 9.32 electrons, and dxy + dx²−y² − (dxz + dyz)/2 − dz² is +0.52, with z along the axis of Vzz. These counts move charge from anions to cations, so they compare only between sites with like neighbours, and to about 0.03 electron. A positive imbalance makes Vzz more positive, but uneven p orbitals, which aren't counted, often outweigh it.", "The isomer shift is against a source in Pt, from the density at the nucleus by a straight line that is fitted to the measured shifts of 12 sites. It misses those by nearly a fifth of their range, so the shift isn't given as a value.", "The remaining notes are on the crystal's structure and ground state.", "Another structure of this formula, one built by analogy with a form of CdAuO₂, in space group P-1, lies 9 meV per atom below the crystal."]}, "run_times": {"this_property": ["r²SCAN single point with electric field gradients (4 atoms, 25,600 k-points): 35 s on 4 vCPUs (Intel Xeon).", "r²SCAN single point with electric field gradients on a coarser k-mesh as a check (4 atoms, 10,584 k-points): 29 s on 4 vCPUs (Intel Xeon).", "r²SCAN single point (4 atoms, 5,324 k-points): 32 s on 4 vCPUs (Intel Xeon).", "Together these used 6.4 vCPU-minutes."]}}